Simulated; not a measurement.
{"formula": "Na2CeMnSe4", "space_group": "P2/m", "property": "relaxed structure and formation energy", "method": {"name": "r²SCAN", "program": "dft", "known_error": "On compounds other than oxides and halides in our tests, it missed measured formation enthalpies by 0.06 eV per atom and volumes by 1.6% on average. Its competing phases and elements may have used any of our builds. Put on one zero, their energies agreed within 0.13 meV per atom in nine of ten, but about one magnetic run in fifty ended in another state."}, "notes": ["A learned potential took the relaxation's first steps, and DFT finished it. No distortion of lower symmetry was looked for, except any that an order of spins or orbitals brings, so the crystal may be unstable against one.", "The hull is built from a list of measured and predicted phases of these elements, in the same method. Most of those were relaxed by a learned potential and then loosely by DFT, which in a few left the potential's cell as it was.", "In our tests the cohesive energies of 22 transition metals missed by 0.4 eV per atom on average, and a compound carries its elements' errors in proportion.", "A label such as Na1 counts that element's sites, in the structure's order.", "Our list of phases has no other structure of this formula, so none was compared.", "r²SCAN leaves the 4f electron of trivalent Ce at the Fermi level, which can make an insulator a metal. A partly filled 4f shell has several states in r²SCAN, and a calculation can end in one that is up to 0.1 eV per atom above the lowest.", "Its gap is called direct or indirect in the zone of the magnetic cell, which is twice as large as the crystal's primitive cell and folds its bands.", "r²SCAN can choose the wrong magnetic order, or give one to a crystal that really has none."], "caution": "Some of these results are doubtful; see the notes after them.", "values": {"formation_energy_eV_per_atom": -1.472, "energy_above_hull_meV_per_atom": 26, "cohesive_energy_eV_per_atom": 3.9, "band_gap_eV": 0.36, "gap_is_direct": true, "least_direct_gap_eV": 0.36, "density_g_per_cm3": 4.7, "volume_Å3_per_atom": 24.59, "magnetic_order": "antiferromagnetic", "kind_of_order_is_decided_in_this_method": true, "net_moment_μB_per_formula_unit": 0.0, "dimensions_of_bonding": 3, "is_polar": false, "nearest_neighbours_Å": {"Mn–Se": 2.76, "Ce–Se": 2.82, "Na–Se": 2.97}, "neighbours": {"Na1": "6 Se (2 at 3.01 and 4 at 3.07 Å) [NaSe₆ octahedron, angles 84 to 96°]", "Na2": "6 Se (2 at 2.97 and 4 at 2.98 Å) [NaSe₆ octahedron, angles 82 to 98°]", "Ce": "6 Se (2 at 2.82 and 4 at 2.87 Å) [CeSe₆ octahedron]", "Mn": "6 Se (2 at 2.76 and 4 at 2.78 Å) [MnSe₆ octahedron, angles 84 to 96°]", "Se1": "1 Mn at 2.76 Å, 2 Ce at 2.87 Å and 3 Na (2 at 2.98 and 1 at 3.01 Å)", "Se2": "2 Mn at 2.78 Å, 1 Ce at 2.82 Å and 3 Na (1 at 2.97 and 2 at 3.07 Å)"}, "lowest_mixture_of_other_formulas": [{"formula": "Na2CeSe3", "space_group": "C2/m", "share_of_atoms": 0.375, "formation_energy_eV_per_atom": -1.682, "structure_is_from": "Alexandria"}, {"formula": "NaMn2Se3", "space_group": "P-3m1", "share_of_atoms": 0.375, "formation_energy_eV_per_atom": -0.992, "structure_is_by_analogy": true}, {"formula": "NaCeSe2", "space_group": "R-3m", "share_of_atoms": 0.25, "formation_energy_eV_per_atom": -1.978, "structure_is_from": "the Materials Project"}], "energy_above_that_mixture_meV_per_atom": 26}, "structure": {"cell": {"a": 6.906, "b": 4.125, "c": 7.296, "beta": 108.8}, "sites": [["Na", "1a", 0, 0, 0], ["Na", "1e", 0.5, 0.5, 0], ["Ce", "1f", 0, 0.5, 0.5], ["Mn", "1g", 0.5, 0, 0.5], ["Se", "2m", 0.2517, 0, 0.7309], ["Se", "2n", 0.2687, 0.5, 0.2803]], "relaxed_in": "r²SCAN", "before_relaxation": {"source": "a calculated one from the Alexandria database", "space_group": "P2/m", "cell": {"a": 6.936, "b": 4.105, "c": 7.366, "beta": 108.76}, "sites": [["Na", "1a", 0, 0, 0], ["Na", "1e", 0.5, 0.5, 0], ["Ce", "1f", 0, 0.5, 0.5], ["Mn", "1g", 0.5, 0, 0.5], ["Se", "2m", 0.2537, 0, 0.7311], ["Se", "2n", 0.2764, 0.5, 0.2852]]}}, "notes_on_the_results": {"notes": ["Through its 6 Se, Na1 shares edges with 6 Na, 4 Ce and 2 Mn, and corners with 6 Mn. Through its 6 Se, Na2 shares edges with 6 Na, 2 Ce and 4 Mn, and corners with 6 Ce. Through its 6 Se, Ce shares edges with 6 Na, 2 Ce and 4 Mn, and corners with 6 Na. Through its 6 Se, Mn shares edges with 6 Na, 4 Ce and 2 Mn, and corners with 6 Na.", "The formation energy is relative to bcc Na, fcc Ce, antiferromagnetic δ-Mn (lower in r²SCAN than its usual form) and trigonal Se.", "Without a U, the gap in r²SCAN of a compound with moments on an open d shell can be several times too narrow.", "Its Ce comes out tetravalent, with no moment, which is doubtful in a compound without N, O, F or Cl: in our tests Ce was trivalent in all 30 such compounds that had a gap and a measured structure, though most of their formulas ask for that. So the real crystal, if it exists, may have moments on Ce, and then a narrower gap or none, whatever the method's usual error."]}, "run_times": {"relaxation_and_ground_state": ["The learned potential PET-OMat, first guess at the structure, which DFT may not use (8 atoms): 6 s on 4 vCPUs (Intel Xeon).", "r²SCAN single point, 16 runs (spin-polarised): from 10 s (8 atoms, 54 k-points, light settings) to 29 s (16 atoms, 36 k-points, light settings) on 4 vCPUs, summing to 4.2 min.", "r²SCAN single point, 6 runs (spin-polarised): from 12 s (8 atoms, 200 k-points) to 25 s (16 atoms, 120 k-points) on 16 vCPUs (Intel Xeon), summing to 1.8 min.", "r²SCAN relaxation, 2 runs (spin-polarised): 14 s (8 atoms, 96 k-points, 6 steps) and 37 s (16 atoms, 120 k-points, 4 steps) on 16 vCPUs (Intel Xeon).", "r²SCAN single point with band energies, 2 runs (16 atoms, 120 k-points, spin-polarised): 31 s (bands at 10 k-points) and 1.7 min (bands at 121 k-points) on 16 vCPUs (Intel Xeon).", "Together these used 95 vCPU-minutes."]}}